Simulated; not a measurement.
{"formula": "La2Cu4GaGe3", "space_group": "P-4m2", "property": "relaxed structure and formation energy", "method": {"name": "r²SCAN", "program": "dft", "known_error": "On alloys and other crystals with few anions or none in our tests, it missed measured formation enthalpies by 0.05 eV per atom and volumes by 1.5% on average. Its competing phases and elements may have used any of our builds. Put on one zero, their energies agreed within 0.13 meV per atom in nine of ten, but about one magnetic run in fifty ended in another state."}, "notes": ["A learned potential took the relaxation's first steps, and DFT finished it. No distortion of lower symmetry was looked for, except any that an order of spins or orbitals brings, so the crystal may be unstable against one.", "The hull is built from a list of measured and predicted phases of these elements, in the same method. Most of those were relaxed by a learned potential and then loosely by DFT, which in a few left the potential's cell as it was.", "In our tests the cohesive energies of 22 transition metals missed by 0.4 eV per atom on average, and a compound carries its elements' errors in proportion.", "The states at the Fermi level are averaged over about 0.1 eV.", "A label such as Cu1 counts that element's sites, in the structure's order.", "The formation energy is relative to double hcp La, fcc Cu, α-Ga and diamond Ge.", "Our list of phases has no other structure of this formula, so none was compared."], "structure": {"cell": {"a": 4.223, "c": 10.114}, "sites": [["La", "2g", 0, 0.5, 0.245], ["Cu", "1a", 0, 0, 0], ["Cu", "1b", 0.5, 0.5, 0], ["Cu", "2g", 0, 0.5, 0.6297], ["Ga", "1c", 0.5, 0.5, 0.5], ["Ge", "1d", 0, 0, 0.5], ["Ge", "2g", 0, 0.5, 0.8714]], "relaxed_in": "r²SCAN", "before_relaxation": {"source": "a calculated one from the Alexandria database", "space_group": "P-4m2", "cell": {"a": 4.253, "c": 10.194}, "sites": [["La", "2g", 0, 0.5, 0.2453], ["Cu", "1a", 0, 0, 0], ["Cu", "1b", 0.5, 0.5, 0], ["Cu", "2g", 0, 0.5, 0.6311], ["Ga", "1c", 0.5, 0.5, 0.5], ["Ge", "1d", 0, 0, 0.5], ["Ge", "2g", 0, 0.5, 0.8706]]}}, "values": {"formation_energy_eV_per_atom": -0.573, "energy_above_hull_meV_per_atom": 13, "cohesive_energy_eV_per_atom": 4.36, "band_gap_eV": 0.0, "states_at_fermi_level_per_eV_per_atom": 0.37, "unenhanced_sommerfeld_coefficient_mJ_per_K2_per_mol_of_atoms": 0.88, "density_g_per_cm3": 7.54, "volume_Å3_per_atom": 18.04, "magnetic_order": "none", "dimensions_of_bonding": 3, "is_polar": false, "nearest_neighbours_Å": {"Cu–Ge": 2.44, "Cu–Ga": 2.49, "La–Ge": 3.21}, "neighbours": {"La": "6 Ge (4 at 3.21 and 2 at 3.33 Å), 8 Cu (4 at 3.24 and 4 at 3.26 Å) and 2 Ga at 3.33 Å [1 more Ge at 3.78 Å]", "Cu1 and Cu2": "4 Ge at 2.48 Å, 4 Cu at 2.99 Å and 4 La at 3.26 Å", "Cu3": "3 Ge (1 at 2.44 and 2 at 2.49 Å), 2 Ga at 2.49 Å and 4 La at 3.24 Å", "Ga": "4 Cu at 2.49 Å, 4 Ge at 2.99 Å and 4 La at 3.33 Å [distorted cuboctahedron]", "Ge1": "4 Cu at 2.49 Å, 4 Ga at 2.99 Å and 4 La at 3.33 Å [distorted cuboctahedron]", "Ge2": "5 Cu (1 at 2.44 and 4 at 2.48 Å) and 4 La at 3.21 Å [1 more La at 3.78 Å]"}, "shortest_distances_of_other_pairs_Å": {"Ge–Ge": 3.96}, "lowest_mixture_of_other_formulas": [{"formula": "LaCu2Ge2", "space_group": "I4/mmm", "share_of_atoms": 0.5, "formation_energy_eV_per_atom": -0.601, "structure_is_from": "the Materials Project"}, {"formula": "LaCu2GaGe", "space_group": "P4/nmm", "share_of_atoms": 0.5, "formation_energy_eV_per_atom": -0.57, "structure_is_from": "OQMD"}], "energy_above_that_mixture_meV_per_atom": 13}, "notes_on_the_results": {"notes": ["No lower state came from starting with parallel or opposed spins."]}, "run_times": {"relaxation_and_ground_state": ["The learned potential PET-MAD, first guess at the structure, which DFT may not use (10 atoms): 13 s on 4 vCPUs (AMD EPYC).", "r²SCAN single point, 8 runs (10 atoms): from 12 s (216 k-points, light settings) to 29 s (486 k-points) on 4 vCPUs (AMD EPYC), summing to 2.7 min.", "r²SCAN single point, 4 runs (20 atoms, spin-polarised, light settings): from 15 s (98 k-points) to 42 s (108 k-points) on 16 vCPUs (AMD EPYC), summing to 1.7 min.", "r²SCAN relaxation (10 atoms, 256 k-points, 5 steps): 11 s on 16 vCPUs (AMD EPYC).", "r²SCAN single point with band energies (10 atoms, 256 k-points, bands at 126 k-points): 11 s on 16 vCPUs (AMD EPYC).", "Together these used 44 vCPU-minutes."]}}